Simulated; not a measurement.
{"formula": "SrZn2F6", "space_group": "C2/m", "property": "surface energy and band edges", "of": {"face": "(0 1 0)", "termination": "SrZn2F6, with SrZn2F6 at 2.00 Å beneath it as cut"}, "method": {"name": "r²SCAN on a slab, with HSE06 for the band edges that are marked so", "program": "dft", "known_error": "In our tests on ten faces, ionisation energies were on average 0.4 eV off in HSE06 and 0.8 in r²SCAN, and up to 1.1 and 1.7 too low (MgO), and seven faces' affinities 0.3 and 0.4 eV off on average, and up to 0.9 and 1.2; the surface energy is untested."}, "notes": ["The band edges are the crystal's own, and leave out the face's states in the gap.", "The cut breaks 6.1 Sr–F (2.45 Å) and 6.1 Zn–F (2.06 Å) bonds per nm², for the two new faces together.", "The slab is bare and stoichiometric. A learned potential (PET-OMat) chose its cut and starting positions, from which r²SCAN relaxed it, with its middle held. A reconstruction may have been missed.", "The remaining notes are on the crystal's structure and ground state.", "The gap of a halide in r²SCAN is typically 25 to 35% too narrow, by our tests."], "caution": "The crystal's structure or ground state is in some doubt; see the notes after the results.", "values": {"surface_energy_J_per_m2": 0.53, "ionisation_energy_eV": 7.55, "electron_affinity_eV": 2.37, "ionisation_energy_hse06_eV": 8.87, "electron_affinity_hse06_eV": 1.94, "gap_at_face_eV": 5.0, "filled_surface_states_above_valence_top_eV": 0.18, "tensile_surface_stress_averaged_over_directions_N_per_m": 0.7, "outer_atoms_move_out_from_slab_middle_A": {"Sr": -0.18, "Zn": -0.08, "F": {"least": -0.06, "greatest": 0.27}}}, "structure": {"cell": {"a": 10.188, "b": 4.01, "c": 7.389, "beta": 119.24}, "sites": [["Sr", "2a", 0, 0, 0], ["Zn", "4i", 0.1731, 0, 0.5931], ["F", "4i", 0.0175, 0, 0.6844], ["F", "4i", 0.2855, 0, 0.4154], ["F", "4i", 0.3422, 0, 0.877]], "relaxed_in": "r²SCAN", "starting_structure": "a calculated one from the Alexandria database", "slab": {"atoms": 81, "thickness_A": 18.0, "surface_cell": {"a": 7.39, "b": 9.21, "gamma": 74.8}}}, "ground_state": {"method": "r²SCAN", "program": "dft", "energy_above_hull_meV_per_atom": 28, "magnetic_order": "none"}, "notes_on_the_results": {"notes": ["The remaining notes are on the crystal's structure and ground state.", "Another structure of this formula, one from Alexandria in space group P-31m, lies 16 meV per atom below the crystal."]}, "run_times": {"this_property": ["The learned potential PET-OMat, first guess at the structure, which DFT may not use (9 atoms): 6 s on 4 vCPUs (AMD EPYC).", "The learned potential PET-OMat, screening and relaxations of candidate slabs, 3 runs (at most 128 atoms): from 64 s (1 face) to 5.3 min (13 faces) on 16 vCPUs (AMD EPYC), summing to 7.5 min.", "r²SCAN relaxation in a fixed cell, 6 runs (cell with vacuum): from 11 s (27 atoms, 16 k-points, 4 steps) to 43 s (81 atoms, 6 k-points, 6 steps) on 16 vCPUs (Intel Xeon), summing to 2.5 min.", "r²SCAN single point, 7 runs: from 10 s (9 atoms, 108 k-points) to 43 s (27 atoms, 15 k-points, cell with vacuum) on 4 vCPUs (Intel Xeon), summing to 2.3 min.", "r²SCAN single point, 5 runs (cell with vacuum): from 16 s (27 atoms, 12 k-points) to 62 s (45 atoms, 12 k-points) on 16 vCPUs (Intel Xeon), summing to 2.7 min.", "r²SCAN single point with band energies, 3 runs (cell with vacuum): from 49 s (45 atoms, 12 k-points, bands at 29 k-points) to 94 s (45 atoms, 15 k-points, bands at 32 k-points) on 16 vCPUs (Intel Xeon), summing to 3.3 min.", "r²SCAN single point with band energies, 2 runs (9 atoms, bands at 1 k-point): 8 s (45 k-points) and 9 s (60 k-points) on 4 vCPUs (Intel Xeon).", "HSE06 single point with band energies (9 atoms, 45 k-points, bands at 2 k-points): 9 s on 16 vCPUs (Intel Xeon).", "HSE06 single point, 3 runs (cell with vacuum): from 38 s (27 atoms, 9 k-points) to 1.8 min (54 atoms, 4 k-points) on 16 vCPUs (Intel Xeon), summing to 3.2 min.", "Together these used 5.3 vCPU-hours.", "These runs were for 3 cuts of its faces together."]}}